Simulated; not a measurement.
{"formula": "YCo3B2", "space_group": "P6/mmm", "property": "sound speeds, the Debye temperature, and rough estimates of the thermal conductivity", "method": {"name": "Christoffel's equation for sound, starting from the crystal as relaxed in PBE", "program": "dft", "run_in": "PBE", "by_quantity": ["Debye temperature, longitudinal speed of sound, transverse speed of sound: PBE, from the elastic constants"], "in_general": "The elastic constants, from strained cells in the ground state's own method, give the speeds and the Debye temperature. Cahill's model gives the conductivity of a glass, and Slack's formula a rough one for the crystal, with no scattering calculated and the anharmonicity guessed from Poisson's ratio. In our test on 51 measured crystals, with r²SCAN's elastic constants, Slack's was typically off by a factor of 2.6, either way. The ground state's own program gives the stresses. Our own scripts fit the elastic constants to them, and apply the published formulas."}, "values": {"longitudinal_sound_speed_of_a_polycrystal_in_km/s": 7.16, "shear_sound_speed_of_a_polycrystal_in_km/s": 4.13, "Debye_mean_of_the_sound_speeds_in_km/s": 4.58, "highest_sound_speed_in_any_direction_in_km/s": 7.31, "lowest_sound_speed_in_any_direction_in_km/s": 3.67, "acoustic_impedance_of_a_polycrystal_in_MRayl": 52.3, "Debye_temperature_from_the_elastic_constants_in_K": 615, "least_lattice_thermal_conductivity_at_300_K_by_Cahill's_model_in_W/(m_K)": 1.37, "lattice_thermal_conductivity_at_300_K_by_Slack's_formula_in_W/(m_K)": null}, "structure": {"cell": {"a": 5.006, "c": 3.009}, "sites": [["Y", "1a", 0, 0, 0], ["Co", "3g", 0.5, 0, 0.5], ["B", "2c", "1/3", "2/3", 0]], "relaxed_in": "PBE", "starting_structure": "a measured one from the Crystallography Open Database"}, "notes_on_the_results": {"notes": ["Sound, from the elastic constants by the DFT code's PBE: in a polycrystal 7.16 km/s lengthwise and 4.13 in shear, from a bulk modulus of 208 GPa, a shear modulus of 125 GPa and a density of 7.31 g/cm³. Its acoustic impedance is 52.3 MRayl.", "The three waves' speeds in km/s are 7.26, 4.45 and 4.24 along a; 6.53, 4.24 and 4.24 along c. Over all directions they range from 3.67 to 7.31.", "Debye temperature: 615 K, from a mean speed of 4.58 km/s, which is over the single crystal's directions and weights the slowest waves most.", "Cahill's model gives 1.37 W/(m K) at 300 K for the conductivity that its lattice would have as a glass, which is roughly the least that it could have.", "In PBE it is a metal, whose electrons carry and scatter heat, so Slack's estimate is left out."]}, "run_times": {"this_calculation": ["PBE relaxation in a fixed cell for the elastic constants, 4 runs (6 atoms, 4,312 k-points): from 2 s (1 step) to 21 s (3 steps) on 16 vCPUs (AMD EPYC), summing to 45 s."]}}